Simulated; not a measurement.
{"formula": "Ca2Sb2O7", "space_group": "Fd-3m", "property": "band gap", "method": {"name": "HSE06, without phonons or spin–orbit coupling, but for the values that name the coupling", "program": "dft", "known_error": "In our tests on 31 oxides and halides of Zn, Cd, Ga, In, Ge, Sn or Sb, HSE06's gap was nearly always narrower than the measured one, by 0.55 eV on average."}, "notes": ["The change that spin–orbit coupling makes to the gap is from HSE06 made self-consistent with it."], "caution": "The crystal's structure or ground state is in some doubt; see the notes after the results.", "values": {"band_gap_eV": 1.44, "gap_type": "direct", "valence_top_at": "Γ", "conduction_bottom_at": "Γ", "least_direct_gap_eV": 1.44, "band_gap_with_spin_orbit_eV": 1.44, "least_direct_gap_with_spin_orbit_eV": 1.44}, "measured": ["Measured on Ca2Sb2O7 (Imma): band gap 3.6 eV (powder).", "Measured on Ca2Sb2O7 (weberite, Imma): band gap 3.9 eV.", "Measured on Ca2Sb2O7 (Imma): band gap 4.02 eV."], "structure": {"origin_choice": 2, "cell": {"a": 10.344}, "sites": [["Ca", "16c", 0, 0, 0], ["Sb", "16d", 0.5, 0.5, 0.5], ["O", "8a", 0.125, 0.125, 0.125], ["O", "48f", 0.4271, 0.125, 0.125]], "relaxed_in": "r²SCAN", "starting_structure": "a calculated one from the Materials Project"}, "ground_state": {"method": "r²SCAN", "program": "dft", "energy_above_hull_meV_per_atom": 27, "band_gap_eV": 0.56, "band_gap_with_spin_orbit_eV": 0.56, "magnetic_order": "none"}, "notes_on_the_results": {"notes": ["The remaining notes are on the crystal's structure and ground state.", "The crystal lies 27 meV per atom above another structure of this formula, one from the Materials Project in space group Imma."]}, "run_times": {"this_property": ["HSE06 single point, 2 runs (22 atoms): 13 s (16 k-points) and 16 s (4×4×4 k-mesh) on 16 vCPUs (AMD EPYC).", "HSE06+SOC single point (22 atoms, 16 k-points): 51 s on 16 vCPUs (AMD EPYC).", "Together these used 21 vCPU-minutes."]}}